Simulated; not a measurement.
{"formula": "La4MnSe7", "space_group": "Cm", "property": "band gap", "method": {"name": "HSE06, without phonons or spin–orbit coupling", "program": "dft", "known_error": "In our tests on eight chalcogenides of divalent manganese, HSE06 missed the measured gap by 0.3 eV on average, and was about 1 eV too narrow in the one oxide."}, "notes": ["Whether the gap is direct is judged in the zone of the magnetic cell, which is twice as large as the crystal's primitive cell and folds its bands.", "The remaining notes are on the crystal's structure and ground state.", "r²SCAN+rVV10 can choose the wrong magnetic order, or give one to a crystal that really has none."], "structure": {"cell": {"a": 13.618, "b": 4.175, "c": 12.253, "beta": 105.72}, "sites": [["La", "2a", 0, 0, 0], ["La", "2a", 0.1083, 0, 0.4507], ["La", "2a", 0.3104, 0, 0.2194], ["La", "2a", 0.6934, 0, 0.8046], ["Mn", "2a", 0.8775, 0, 0.5823], ["Se", "2a", 0.0307, 0, 0.7725], ["Se", "2a", 0.2762, 0, 0.6614], ["Se", "2a", 0.3365, 0, 0.962], ["Se", "2a", 0.4762, 0, 0.5039], ["Se", "2a", 0.6614, 0, 0.0636], ["Se", "2a", 0.7394, 0, 0.3757], ["Se", "2a", 0.9646, 0, 0.2251]], "relaxed_in": "r²SCAN+rVV10", "starting_structure": "a guess, made by putting other elements into another crystal's structure, and relaxing or resizing it with learned potentials"}, "values": {"band_gap_eV": 1.47, "gap_type": "indirect", "least_direct_gap_eV": 1.79}, "ground_state": {"method": "r²SCAN+rVV10", "program": "dft", "energy_above_hull_meV_per_atom": 69, "band_gap_eV": 1.09, "magnetic_order": "antiferromagnetic"}, "run_times": {"this_property": ["HSE06 single point with band energies (24 atoms, 12 k-points, bands at 7 k-points, spin-polarised): 2.2 min on 32 vCPUs (AMD EPYC).", "PBEsol+U single point (24 atoms, 4 k-points, spin-polarised): 16 s on 4 vCPUs (AMD EPYC).", "HSE06 single point (24 atoms, 12 k-points, spin-polarised): 49 s on 32 vCPUs (AMD EPYC).", "Together these used 99 vCPU-minutes."]}}